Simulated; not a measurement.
{"formula": "Ba2SiTe2Se2", "space_group": "P2_1/m", "property": "lattice thermal conductivity", "of": {"temperature_K": 300}, "method": {"name": "the phonons' Boltzmann equation with three-phonon, four-phonon and isotope scattering, and wave-like tunnelling between branches, on forces from r²SCAN+rVV10", "program": "The DFT code, phono3py 4.13 and FourPhonon 1.3, with our own scripts for the force constants", "known_error": "In our test of r²SCAN near 300 K on 44 crystals that are bonded in three dimensions, it lay typically 13% above single crystals' measured values and 50% above polycrystals', and one in ten was off by a factor of 2."}, "notes": ["Te and Se are ordered here on sites with like surroundings, over which a real sample may mix them at random. The conductivity is the ordered model's. Scattering by disorder is left out, so the disordered alloy's may be several times lower, above all where it mixes unlike masses.", "The conductivity is a mean over directions, for the perfect lattice as it is at 0 K, whether or not that survives to this temperature.", "The force constants were fitted to the forces in 100 randomly displaced supercells, with Born charges found by perturbation theory with r²SCAN.", "The strongest bonds set the cubic forces' share, which says little of a loosely held atom.", "The carriers' medians are weighted by the heat that each mode carries, and that of the free path needn't be the product of the other two. These medians follow whichever modes still carry the heat, so more scattering can raise them.", "Branches are counted from the lowest at each wavevector.", "The phonons' mesh has 567 wavevectors, and a listed mode's share of the heat is that of all its equivalent wavevectors together. The modes nearest Γ also stand for the longer waves that the mesh misses, so their shares, and those of the lowest frequencies, depend on the mesh.", "Tunnelling between branches is in the conductivity, and is left out of the shares of the heat and of the medians.", "An element's sites are numbered in the order in which the structure lists them.", "Wavevectors q are in the reciprocal axes of the conventional cell.", "The values leave out spin–orbit coupling.", "The remaining notes are on the crystal's structure and ground state.", "The gap in r²SCAN+rVV10 is typically 20 to 30% too narrow, by our tests.", "With spin–orbit coupling a gap in r²SCAN+rVV10 is usually too narrow, so it needn't be nearer the real one than the gap without."], "values": {"conductivity_W_per_m_K": 1.1, "conductivity_by_axis_W_per_m_K": {"a": 0.96, "b": 1.3, "c": 1.1}, "principal_conductivities_W_per_m_K": [0.93, 1.1, 1.3], "isotopically_pure_conductivity_W_per_m_K": 1.1, "conductivity_in_100_nm_grains_W_per_m_K": 0.86, "conductivity_by_axis_within_one_100_nm_grain_W_per_m_K": {"a": 0.71, "b": 1.1, "c": 0.8}, "frequency_below_which_heat_is_carried_in_100_nm_grains_cm-1": {"50%": 34, "90%": 102}, "percent_of_heat_by_the_lowest_three_branches_in_100_nm_grains": 63, "lattice_thermal_diffusivity_mm2_per_s": 0.94, "isochoric_heat_capacity_MJ_per_m3_K": 1.18, "heat_carriers": {"median_free_path_nm": 18, "median_speed_km_per_s": 1.6, "median_lifetime_ps": 10, "percent_of_heat_capacity_that_carries_half_the_heat": 1.3}, "frequency_below_which_heat_is_carried_cm-1": {"50%": 29, "90%": 88}, "percent_of_heat_by_frequency_cm-1": {"0 to 20": 30, "20 to 40": 40, "40 to 60": 13, "60 to 80": 5, "80 to 100": 4, "100 to 120": 4, "over 120": 4}, "percent_of_heat_by_branch": {"1": 29, "2": 21, "3": 21, "4": 5, "5": 2, "6": 1, "7 to 42": 21}, "modes_that_carry_the_most_heat": [{"branch": 3, "at": "q = (1/9, 0, 0)", "equivalent_wavevectors": 2, "frequency_cm-1": 15, "speed_km_per_s": 2.8, "lifetime_ps": 56, "percent_of_heat": 2.4}, {"branch": 3, "at": "q = (1/9, 1/9, 0)", "equivalent_wavevectors": 4, "frequency_cm-1": 22, "speed_km_per_s": 2.9, "lifetime_ps": 24, "percent_of_heat": 2.0}, {"branch": 2, "at": "q = (0, 0, 1/7)", "equivalent_wavevectors": 2, "frequency_cm-1": 10, "speed_km_per_s": 2.8, "lifetime_ps": 44, "percent_of_heat": 1.9}, {"branch": 3, "at": "q = (0, 0, 1/7)", "equivalent_wavevectors": 2, "frequency_cm-1": 17, "speed_km_per_s": 3.2, "lifetime_ps": 32, "percent_of_heat": 1.9}, {"branch": 1, "at": "q = (1/9, 0, −1/7)", "equivalent_wavevectors": 2, "frequency_cm-1": 8, "speed_km_per_s": 1.7, "lifetime_ps": 97, "percent_of_heat": 1.7}, {"branch": 1, "at": "q = (0, 1/9, 0)", "equivalent_wavevectors": 2, "frequency_cm-1": 8, "speed_km_per_s": 1.5, "lifetime_ps": 110, "percent_of_heat": 1.5}, {"branch": 1, "at": "q = (0, 1/9, 1/7)", "equivalent_wavevectors": 4, "frequency_cm-1": 13, "speed_km_per_s": 2.1, "lifetime_ps": 34, "percent_of_heat": 1.4}, {"branch": 1, "at": "q = (1/9, 0, 0)", "equivalent_wavevectors": 2, "frequency_cm-1": 8, "speed_km_per_s": 1.4, "lifetime_ps": 120, "percent_of_heat": 1.4}], "heat_capacity_weighted_anharmonic_linewidth_percent_of_frequency": 2.1, "cubic_forces_at_classical_thermal_displacements_percent_of_harmonic": 19, "four_phonon_percent_of_heat_carrying_phonons_scattering": 10, "tunnelling_percent_of_conductivity": 9}, "structure": {"cell": {"a": 7.318, "b": 7.169, "c": 9.363, "beta": 108.69}, "sites": [["Ba", "2e", 0.2111, 0.25, 0.0485], ["Ba", "2e", 0.2442, 0.25, 0.5628], ["Si", "2e", 0.7959, 0.25, 0.2057], ["Te", "2e", 0.6019, 0.25, 0.3835], ["Te", "2e", 0.6282, 0.25, 0.9261], ["Se", "4f", 0.0037, 0.4998, 0.7393]], "relaxed_in": "r²SCAN+rVV10", "starting_structure": "a calculated one from the Open Quantum Materials Database"}, "ground_state": {"method": "r²SCAN+rVV10", "program": "dft", "energy_above_hull_meV_per_atom": 0, "magnetic_order": "none"}, "notes_on_the_results": {"notes": ["The direction of the lowest principal value lies 10° from the normal to b and c.", "The conductivity would be 12% higher without four-phonon scattering, and unchanged in the relaxation-time approximation.", "Our own correction for the longest sound waves, which phono3py's mesh samples poorly, gives 11% of the conductivity.", "The grains' walls are taken to scatter every phonon. The conductivity in grains includes 0.10 W/(m K) of tunnelling, which was calculated again with the walls' scattering added to the modes' widths. The values by axis within one grain include tunnelling.", "Tunnelling isn't calculated again for the mean values without four-phonon scattering and with one isotope of each element, but is held at 0.10 W/(m K).", "By the fitted force constants, the lowest optical mode at Γ is 37 cm⁻¹, with 44% of its kinetic energy on Ba (28% on Ba2 and 16% on Ba1), 37% on Te (24% on Te1 and 13% on Te2) and 17% on Se; and the lowest mode of the waves that double the cell, at q = (1/2, 0, 1/2), is 20 cm⁻¹, with 40% of its kinetic energy on Te (22% on Te2 and 18% on Te1), 35% on Ba (19% on Ba2 and 16% on Ba1) and 20% on Se. Under 40 cm⁻¹ the fit can be off by tens of cm⁻¹, and can hide a weak instability. A mode can be low because its atoms are heavy, so these shares needn't show which atom is held most loosely.", "A separate calculation of its harmonic spectrum, by frozen waves, found no imaginary mode at its own wavevectors."]}, "run_times": {"this_property": ["Drawing of randomly displaced supercells: 2 s on 4 vCPUs (AMD EPYC).", "r²SCAN+rVV10 single point, 104 runs: from 10 s (42 atoms, 4 k-points) to 50 s (70 atoms, 12 k-points) on 16 vCPUs (AMD EPYC), summing to 34 min.", "r²SCAN DFPT permittivity and Born charges with their ground state (14 atoms, 36 k-points, further k-points of its own for the field's response): 52 s on 16 vCPUs (AMD EPYC).", "phono3py and FourPhonon, phonon Boltzmann transport with three-phonon scattering and randomly sampled four-phonon processes, after a fit of force constants to given forces (14 atoms, 567 three-phonon q-points): 5.8 min on 16 vCPUs (AMD EPYC).", "Together these used 11 vCPU-hours."]}}